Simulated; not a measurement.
{"formula": "Ti3Cu2", "space_group": "I4/mmm", "property": "relaxed structure and formation energy", "method": {"name": "r²SCAN", "program": "dft", "known_error": "On alloys and other crystals with few anions or none in our tests, it missed measured formation enthalpies by 0.05 eV per atom and volumes by 1.5% on average. Its competing phases and elements may have used any of our builds. Put on one zero, their energies agreed within 0.13 meV per atom in nine of ten, but about one magnetic run in fifty ended in another state."}, "notes": ["A learned potential took the relaxation's first steps, and DFT finished it. No distortion of lower symmetry was looked for, except any that an order of spins or orbitals brings, so the crystal may be unstable against one.", "The hull is built from a list of measured and predicted phases of these elements, in the same method. Most of those were relaxed by a learned potential and then loosely by DFT, which in a few left the potential's cell as it was.", "In our tests the cohesive energies of 22 transition metals missed by 0.4 eV per atom on average, and a compound carries its elements' errors in proportion.", "The states at the Fermi level are averaged over about 0.1 eV.", "A label such as Ti1 counts that element's sites, in the structure's order.", "The formation energy is relative to ω-Ti (lower in r²SCAN than its usual form) and fcc Cu.", "Our list of phases has no other structure of this formula, so none was compared."], "structure": {"cell": {"a": 3.081, "c": 15.528}, "sites": [["Ti", "2a", 0, 0, 0], ["Ti", "4e", 0, 0, 0.3847], ["Cu", "4e", 0, 0, 0.2086]], "relaxed_in": "r²SCAN", "before_relaxation": {"source": "a calculated one from the Alexandria database", "space_group": "I4/mmm", "cell": {"a": 3.101, "c": 15.592}, "sites": [["Ti", "2a", 0, 0, 0], ["Ti", "4e", 0, 0, 0.3866], ["Cu", "4e", 0, 0, 0.2078]]}}, "values": {"formation_energy_eV_per_atom": -0.071, "energy_above_hull_meV_per_atom": 56, "cohesive_energy_eV_per_atom": 4.44, "band_gap_eV": 0.0, "states_at_fermi_level_per_eV_per_atom": 1.11, "unenhanced_sommerfeld_coefficient_mJ_per_K2_per_mol_of_atoms": 2.63, "density_g_per_cm3": 6.1, "volume_Å3_per_atom": 14.74, "magnetic_order": "none", "dimensions_of_bonding": 3, "is_polar": false, "nearest_neighbours_Å": {"Cu–Cu": 2.53, "Ti–Cu": 2.62, "Ti–Ti": 2.82}, "neighbours": {"Ti1": "12 Ti (8 at 2.82 and 4 at 3.08 Å)", "Ti2": "5 Cu (4 at 2.62 and 1 at 2.73 Å) and 8 Ti (4 at 2.82 and 4 at 3.08 Å)", "Cu": "4 Cu at 2.53 Å and 5 Ti (4 at 2.62 and 1 at 2.73 Å)"}, "lowest_mixture_of_other_formulas": [{"formula": "Ti2Cu", "space_group": "I4/mmm", "share_of_atoms": 0.6, "formation_energy_eV_per_atom": -0.117, "structure_is_from": "the Materials Project"}, {"formula": "TiCu", "space_group": "P4/nmm", "share_of_atoms": 0.4, "formation_energy_eV_per_atom": -0.143, "structure_is_from": "the Materials Project"}], "energy_above_that_mixture_meV_per_atom": 56}, "measured": ["Measured on Cu0.4Ti0.6 (alloy, amorphous): Sommerfeld coefficient 4.79 mJ/(K²·mol of atoms) (melt-spun ribbon, pulse calorimetry)."], "notes_on_the_results": {"notes": ["The relaxed crystal is itself among the listed phases, one from Alexandria.", "No state is clearly lower than this one, of those found from nine collinear starts."]}, "run_times": {"relaxation_and_ground_state": ["The learned potential PET-MAD, first guess at the structure, which DFT may not use (5 atoms): 9 s on 4 vCPUs (AMD EPYC).", "r²SCAN single point, 2 runs (5 atoms): 6 s (1,152 k-points) and 7 s (128 k-points, spin-polarised) on 4 vCPUs (Intel Xeon 6975P-C).", "r²SCAN relaxation (5 atoms, 576 k-points, 6 steps): 9 s on 4 vCPUs (Intel Xeon Platinum 8488C).", "r²SCAN single point, 13 runs (light settings): from 6 s (5 atoms, 675 k-points) to 27 s (10 atoms, 392 k-points, spin-polarised) on 4 vCPUs (AMD EPYC), summing to 3.2 min.", "r²SCAN single point, 6 runs (10 atoms, spin-polarised): from 14 s to 35 s (both of those: 400 k-points, light settings) on 16 vCPUs (AMD EPYC), summing to 2.4 min.", "r²SCAN single point with band energies (5 atoms, 675 k-points, bands at 255 k-points): 13 s on 4 vCPUs (Intel Xeon).", "Together these used 54 vCPU-minutes."]}}